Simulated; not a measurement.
{"formula": "Ca2Co3Ga9", "space_group": "C2/c", "property": "relaxed structure and formation energy", "method": {"name": "r²SCAN", "program": "dft", "known_error": "On alloys and other crystals with few anions or none in our tests, it missed measured formation enthalpies by 0.05 eV per atom and volumes by 1.5% on average. Its competing phases and elements may have used any of our builds. Put on one zero, their energies agreed within 0.13 meV per atom in nine of ten, but about one magnetic run in fifty ended in another state."}, "notes": ["A learned potential took the relaxation's first steps, and DFT finished it. No distortion of lower symmetry was looked for, except any that an order of spins or orbitals brings, so the crystal may be unstable against one.", "The hull is built from a list of measured and predicted phases of these elements, in the same method. Most of those were relaxed by a learned potential and then loosely by DFT, which in a few left the potential's cell as it was.", "In our tests the cohesive energies of 22 transition metals missed by 0.4 eV per atom on average, and a compound carries its elements' errors in proportion.", "The states at the Fermi level are averaged over about 0.1 eV.", "A label such as Co1 counts that element's sites, in the structure's order.", "The formation energy is relative to fcc Ca, ferromagnetic fcc Co (lower in r²SCAN than its usual form) and α-Ga.", "Our list of phases has no other structure of this formula, so none was compared.", "r²SCAN puts the magnetic metals Cr, Fe and Co too low in energy beside many of their compounds, so one that has been made can seem unstable, most of all where that element is among its competing phases. In our tests, the formation energies of CoSb, Co₂P, Zr₂Co, HfCo₂, FeGe, FeSi and Cr₃Si lay about 0.1 to 0.2 eV per atom above measured ones, but those of Pt's alloys with Cr or Fe (CrPt₃, FePt, FePt₃ and Fe₃Pt) lay about as far below."], "values": {"formation_energy_eV_per_atom": -0.337, "energy_above_hull_meV_per_atom": 35, "cohesive_energy_eV_per_atom": 3.47, "band_gap_eV": 0.0, "states_at_fermi_level_per_eV_per_atom": 0.38, "unenhanced_sommerfeld_coefficient_mJ_per_K2_per_mol_of_atoms": 0.89, "density_g_per_cm3": 6.7, "volume_Å3_per_atom": 15.66, "magnetic_order": "none", "dimensions_of_bonding": 3, "is_polar": false, "nearest_neighbours_Å": {"Co–Ga": 2.47, "Ca–Ga": 2.96}, "neighbours": {"Ca": "11 Ga at 2.96 to 3.06 Å", "Co1 and Co2": "8 Ga at 2.47 to 2.57 Å", "Ga1 and Ga4": "2 Co at 2.56 to 2.57 Å, 6 Ga at 2.67 to 2.80 Å and 2 Ca at 2.96 Å", "Ga2 and Ga5": "3 Co at 2.47 to 2.49 Å, 5 Ga at 2.66 to 2.76 Å and 3 Ca at 3.01 to 3.04 Å", "Ga3": "3 Co (1 at 2.51 and 2 at 2.52 Å), 5 Ga at 2.60 to 2.80 Å and 2 Ca at 3.06 Å"}, "shortest_distances_of_other_pairs_Å": {"Ca–Co": 3.36}, "lowest_mixture_of_other_formulas": [{"formula": "CaGa2", "space_group": "P6_3/mmc", "share_of_atoms": 0.429, "formation_energy_eV_per_atom": -0.601, "structure_is_from": "the Materials Project"}, {"formula": "CoGa2", "space_group": "P4/mmm", "share_of_atoms": 0.429, "formation_energy_eV_per_atom": -0.204, "structure_is_by_analogy": true}, {"formula": "CoGa", "space_group": "Pm-3m", "share_of_atoms": 0.143, "formation_energy_eV_per_atom": -0.189, "structure_is_from": "the Materials Project"}], "energy_above_that_mixture_meV_per_atom": 35}, "structure": {"cell": {"a": 12.603, "b": 7.245, "c": 10.483, "beta": 113.64}, "sites": [["Ca", "8f", 0.1675, 0.083, 0.2502], ["Co", "4c", 0.25, 0.25, 0], ["Co", "8f", 0.086, 0.2428, 0.5005], ["Ga", "4e", 0, 0.3689, 0.25], ["Ga", "8f", 0.0623, 0.0885, 0.9363], ["Ga", "8f", 0.1, 0.4183, 0.0571], ["Ga", "8f", 0.1057, 0.311, 0.7491], ["Ga", "8f", 0.2257, 0.4194, 0.4361]], "relaxed_in": "r²SCAN", "before_relaxation": {"source": "a calculated one from the Alexandria database", "space_group": "C2/c", "cell": {"a": 12.762, "b": 7.336, "c": 10.556, "beta": 113.81}, "sites": [["Ca", "8f", 0.1679, 0.0831, 0.25], ["Co", "4c", 0.25, 0.25, 0], ["Co", "8f", 0.0859, 0.2431, 0.5008], ["Ga", "4e", 0, 0.3669, 0.25], ["Ga", "8f", 0.0613, 0.0861, 0.9331], ["Ga", "8f", 0.1008, 0.417, 0.0567], ["Ga", "8f", 0.1065, 0.3106, 0.7489], ["Ga", "8f", 0.2258, 0.4183, 0.4338]]}}, "notes_on_the_results": {"notes": ["No lower state came from starting with parallel or opposed spins."]}, "run_times": {"relaxation_and_ground_state": ["The learned potential PET-OMat, first guess at the structure, which DFT may not use (28 atoms): 11 s on 4 vCPUs (AMD EPYC).", "r²SCAN single point, 14 runs: from 12 s (28 atoms, 75 k-points, light settings) to 91 s (28 atoms, 75 k-points, spin-polarised, light settings) on 16 vCPUs, summing to 9.5 min.", "r²SCAN relaxation (28 atoms, 98 k-points, 5 steps): 31 s on 16 vCPUs (AMD EPYC).", "r²SCAN single point with band energies (28 atoms, 98 k-points, bands at 168 k-points): 57 s on 16 vCPUs (Intel Xeon).", "Together these used 2.9 vCPU-hours."]}}